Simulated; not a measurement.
{"kind": "a ferroelectric domain wall's energy and its barrier to moving", "material": "ZrO₂", "phase": "the polar orthorhombic phase (Pca2₁), with its long axis a, its polar and spacer layers of oxygen stacked along b, and its polar axis c. Its non-polar parent is taken as the cubic fluorite", "condition": "on its own relaxed lattice", "wall": "head-to-tail 90° wall on (011), a twin that exchanges b and c, by the operation (−a,c,b)", "domains": "B is A under the operation (−a,c,b) about a cation's site of the cubic fluorite. The tetragonal pattern is the oxygen columns' alternating shift along a.", "route": "As the wall moves, each oxygen stays within its own tetrahedron of cations.", "method": "Plane-wave PAW DFT at 0 K, with no applied field and no zero-point energy, in our DFT code, whose builds are named with the runs below. The main method is r²SCAN+rVV10, on whose forces the structures were relaxed. The periodic cell has 180 sites and two walls, and is 54 Å long. Its first two vectors are the single domain's, and its third was free. The two domains were joined at a plane and relaxed, from 1 start. The learned potential PET-MAD then relaxed 15 shaken or shifted copies of one wall, and DFT tried 1 of the other forms that it found. The step is a climbing elastic band of 9 images, on which one wall moves by 3.59 Å to its next like place, everywhere at once. PET-MAD relaxed 6 starting paths, and DFT 2 of them, with steps that the potential proposed. For those starts and steps, a rough term for long-range electric fields was added to the potential. All that was done again in r²SCAN and PBEsol, each from its own relaxed crystal. The values in LDA and HSE06 are single points on the main method's structures, stretched to each one's own lattice, which tend to agree better than separate relaxations would. Our DFT code's energies are on a 3×4×1 k-mesh through Γ, where the relaxations had it shifted, at a cutoff of 540 eV (510 in HSE06). Its search for lower electronic states was on for each of those points, which were closed shells, without spin. A real wall moves far more easily, by small nuclei and with the help of heat.", "numerical_checks": "In a few early wurtzites and PbTiO₃, VASP's wall energies and barriers on the same structures lay within 3% of these. In 19 walls a search three times as wide changed no energy by over 0.1%, and lowered no barrier by over 3.4 mJ/m² (7%). In short cells of 17 wurtzites and PbTiO₃ the RPA's wall energies lay 3 to 14% over r²SCAN's, and its barriers within 9%. In AgI, CuI and CuBr its energies were 25 to 290% higher, and its barriers up to 41%. In nine fluorites its energies lay within 3%, but for the Pbca wall's, which were about 10 mJ/m² (35 to 71%) lower, and its barriers were up to 54% higher. In longer cells GaN's values moved by under 1%, and the energy and barrier of PbTiO₃'s 90° wall by 1.5 and 11%.", "series": ["Domain walls in ZrO₂, on its own relaxed lattice, changing the wall", "The head-to-tail 90° wall on (011), a twin that exchanges b and c, by the operation (−a,c,b), moving so that each oxygen stays within its own tetrahedron of cations, in crystals of the fluorite family on their own lattices, changing the crystal"], "lab_check": "No measured wall energy, barrier or binding energy was found for HfO₂ or ZrO₂, so these values are unchecked. Of the first twelve 180° walls calculated in Hf₀.₅Zr₀.₅O₂, the main method's lowest is the one that is locally Pbca, which is the one that has been imaged (PMC8814215). That is a weak test, since earlier calculations agree. A preprint's line scans find more La at two of HfO₂'s walls than in the domains (arXiv:2603.15041), and our mark, set beforehand, was that La paired with a vacancy binds by over 0.05 eV at more than half of the walls. It does so at four of the six that were calculated, one of them by only 0.07 eV, and the other two give no binding, since the vacancy hops. That too is weak, as it tests only a sign, and our rule for telling a hop was settled after those runs.", "wall_energy_mJ_per_m2": {"r²SCAN+rVV10": 542.0, "r²SCAN": 524.2, "PBEsol": 502.8, "LDA": 521.4, "HSE06": 518.6}, "energy_of_the_higher_form_that_the_plain_join_relaxed_to_mJ_per_m2": {"r²SCAN+rVV10": 562.6, "LDA": 537.5, "HSE06": 539.6}, "barrier_to_one_step_mJ_per_m2": {"r²SCAN+rVV10": 99.7, "r²SCAN": 95.5, "PBEsol": 94.3, "LDA": 92.6, "HSE06": 89.5}, "agreement": "The methods agree on the sign of the wall's energy, and span 7% of the largest value. The methods agree on the sign of the barrier, and span 10% of the largest value.", "frame": "The wall lies in the xy plane, with the domain A above it and B below, and a step moves it upwards, so that B grows. From the non-polar parent, A's cations are shifted against its anions towards +x, and B's towards −x, and at a 90° wall both towards +z as well. A row is a line of atoms along x.", "in_r²SCAN+rVV10": {"single_domain": {"lattice_Å": {"a": 5.271, "b": 5.06, "c": 5.083}, "change_of_polarisation_as_the_wall_passes_by_Berry_phases_µC_per_cm2": 76.1}, "expansion_across_the_wall_pm": 7, "offset_of_A's_cation_lattice_from_B's_along_x_and_y_pm": [33, -10], "rows_across_the_wall": {"columns": "element, height above the wall (Å), shift along x (Å) from the middle of its four cations in the cubic parent", "rows": ["O -7.4 0.011", "O -7.4 0.394", "O -5.6 0.013", "O -5.6 0.403", "O -3.9 0.004", "O -3.9 0.412", "O -2.1 -0.032", "O -2.1 0.317", "O -0.3 -0.234", "O -0.3 0.075", "O 1.5 -0.292", "O 1.5 -0.009", "O 3.3 -0.310", "O 3.3 -0.016", "O 5.1 -0.354", "O 5.1 -0.008", "O 6.9 -0.377", "O 6.9 -0.010", "O 8.7 -0.389", "O 8.7 -0.009"]}, "bonds_and_charges": {"about": "An ion's neighbours are the counter-ions within 1.27 times the mean of its three shortest bonds.", "in_a_domain": {"Zr": {"ions_by_number_of_neighbours": {"7": 4}, "shortest_mean_longest_bond_Å": [2.035, 2.16, 2.254], "least_and_most_Bader_charge": [2.69, 2.69]}, "O": {"least_and_most_Bader_charge": [-1.35, -1.34]}}, "within_2.9_Å_of_the_wall": {"Zr": {"ions_by_number_of_neighbours": {"7": 5, "8": 1}, "shortest_mean_longest_bond_Å": [2.007, 2.177, 2.416], "least_and_most_Bader_charge": [2.68, 2.71]}, "O": {"least_and_most_Bader_charge": [-1.4, -1.31]}}, "the_same_at_the_top_of_the_step": {"Zr": {"ions_by_number_of_neighbours": {"7": 7, "8": 1}, "shortest_mean_longest_bond_Å": [2.014, 2.18, 2.429], "least_and_most_Bader_charge": [2.68, 2.71]}, "O": {"least_and_most_Bader_charge": [-1.38, -1.3]}}}, "step": {"wall's_area_in_the_cell_Å2": 37.8, "images'_energies_meV": [0, 63, 148, 114, 73, 72, 156, 235, 186, 62, 0], "share_of_the_step's_dipole_by_formal_charges": [0.0, 0.14, 0.34, 0.45, 0.51, 0.61, 0.69, 0.85, 0.9, 0.96, 1.0], "furthest_move": "O, by 1.37 Å", "field_that_would_tilt_every_image_below_the_start_to_first_order_MV_per_cm": 6.9}}, "in_r²SCAN": {"lattice_Å": {"a": 5.286, "b": 5.072, "c": 5.097}, "change_of_polarisation_as_the_wall_passes_by_Berry_phases_µC_per_cm2": 73.1}, "in_PBEsol": {"lattice_Å": {"a": 5.256, "b": 5.05, "c": 5.07}, "change_of_polarisation_as_the_wall_passes_by_Berry_phases_µC_per_cm2": 77.1}, "band_edges": {"about": "On the k-mesh, with the potentials lined up in the middles of the domains. The twins' steps in the potential leave a field in each domain, which moves the edges too.", "r²SCAN+rVV10": {"gap_of_a_single_domain_eV": 4.403, "gap_of_the_cell_with_walls_eV": 4.027, "shifts_of_its_valence_and_conduction_edges_eV": [0.08, -0.29], "rise_of_an_electron's_potential_energy_from_B_to_A_eV": 0.33}, "HSE06": {"gap_of_a_single_domain_eV": 5.53, "gap_of_the_cell_with_walls_eV": 5.144, "shifts_of_its_valence_and_conduction_edges_eV": [0.1, -0.29], "rise_of_an_electron's_potential_energy_from_B_to_A_eV": 0.37}}, "structure_in_r²SCAN+rVV10": {"about": "The atoms within 5.5 Å of the plane where the domains were joined, in Å.", "cell": [[7.172, 0.0, 0.0], [0.0, 5.271, 0.0], [3.631, -0.202, 53.969]], "atoms": ["Zr 3.201 -0.127 -4.436", "Zr -0.495 0.220 -4.577", "O 1.517 0.765 -5.121", "O 4.789 1.311 -4.613", "O 2.008 3.364 -4.678", "O 5.112 3.940 -4.364", "Zr 1.413 2.879 -2.626", "Zr 4.871 2.498 -2.760", "O 3.134 1.260 -2.679", "O -0.334 1.964 -3.298", "O 3.292 3.929 -2.669", "O 0.207 4.624 -2.880", "Zr -0.169 -0.039 -0.785", "Zr 3.525 -0.181 -0.904", "O 5.182 1.306 -0.997", "O 1.118 1.630 -1.013", "O 5.346 3.973 -1.149", "O 1.572 4.155 -0.884", "Zr 5.281 2.639 0.864", "Zr 1.623 2.500 0.863", "O 6.886 1.088 1.000", "O 3.024 0.794 0.785", "O 7.038 3.712 0.824", "O 3.438 3.340 0.385", "Zr 3.403 0.121 2.776", "Zr 7.066 -0.193 2.665", "O 1.548 1.449 2.765", "O 4.734 1.832 2.619", "O 1.769 4.080 2.516", "O 5.101 4.468 2.139", "Zr 1.723 2.747 4.421", "Zr 5.214 2.445 4.587", "O 3.333 1.164 4.626", "O 6.478 0.691 4.394", "O 3.581 3.790 4.365", "O 6.922 3.325 3.915"]}, "run_times": ["r²SCAN+rVV10 relaxation of the unit cell in our DFT code, with starts or steps proposed by the learned potential PET-MAD, and its Berry phases (12 atoms): 42 s on 8 vCPUs (AMD EPYC).", "r²SCAN+rVV10 relaxations and elastic bands of a clean wall in our DFT code, with starts or steps proposed by the learned potential PET-MAD and a rough term for long-range fields (180 atoms): 9,865 s on 16 vCPUs (AMD EPYC).", "r²SCAN+rVV10 single points in our DFT code, with a search for lower electronic states (180 atoms): 1,387 s on 16 vCPUs (AMD EPYC).", "LDA relaxation of the unit cell in our DFT code, with starts or steps proposed by the learned potential PET-MAD, and its Berry phases (12 atoms): 42 s on 8 vCPUs (AMD EPYC).", "LDA single points in our DFT code, with a search for lower electronic states (180 atoms): 369 s on 16 vCPUs (AMD EPYC).", "HSE06 relaxation of the unit cell in our DFT code, with starts or steps proposed by the learned potential PET-MAD (12 atoms): 51 s on 8 vCPUs (AMD EPYC).", "HSE06 single points in our DFT code, with a search for lower electronic states (180 atoms): 182 s on one H200.", "r²SCAN relaxation of the unit cell in our DFT code, with starts or steps proposed by the learned potential PET-MAD, and its Berry phases (12 atoms): 49 s on 8 vCPUs (AMD EPYC).", "r²SCAN relaxations and elastic bands of a clean wall in our DFT code, with starts or steps proposed by the learned potential PET-MAD and a rough term for long-range fields (180 atoms): 10,032 s on 16 vCPUs (AMD EPYC).", "r²SCAN single points in our DFT code, with a search for lower electronic states (180 atoms): 2,534 s on 16 vCPUs (Intel Xeon).", "PBEsol relaxation of the unit cell in our DFT code, with starts or steps proposed by the learned potential PET-MAD, and its Berry phases (12 atoms): 51 s on 8 vCPUs (AMD EPYC).", "PBEsol relaxations and elastic bands of a clean wall in our DFT code, with starts or steps proposed by the learned potential PET-MAD and a rough term for long-range fields (180 atoms): 6,909 s on 16 vCPUs (AMD EPYC).", "PBEsol single points in our DFT code, with a search for lower electronic states (180 atoms): 445 s on 16 vCPUs (Intel Xeon)."]}